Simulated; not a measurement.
{"formula": "SrPu2Se4", "space_group": "Cmcm", "property": "relaxed structure and formation energy", "method": {"name": "r²SCAN+rVV10", "program": "dft", "known_error": "On compounds of Pa to Cm in our tests, with or without rVV10, it missed over 50 measured formation enthalpies by 0.07 to 0.08 eV per atom and 147 volumes by 2.2% on average."}, "notes": ["A learned potential took the relaxation's first steps, and DFT finished it. No distortion of lower symmetry was looked for, except any that an order of spins or orbitals brings, so the crystal may be unstable against one.", "The values with spin–orbit coupling rest on a further run, with no atom moved and the spins started along c. All the others leave it out. With Pa to Cm we haven't tested the coupling's effect on the formation energy against measurement, and it can differ much between functionals and between programs.", "The hull is built from a list of measured and predicted phases of these elements, in the same method. Most of those were relaxed by a learned potential and then loosely by DFT, which in a few left the potential's cell as it was.", "In our tests the cohesive energies of Th to Cm missed by up to 1 eV per atom.", "The density takes Pu's mass number as 244.", "A label such as Se1 counts that element's sites, in the structure's order.", "A partly filled 5f shell has several states in r²SCAN, and a calculation can end in one that is up to 0.1 eV per atom above the lowest, with another gap and another ranking of the magnetic orders.", "The moments on plutonium are the spins alone, without the orbital moment, which opposes the spin and is usually as large or larger. The real moments on plutonium, and their order, may be quite different, or they may vanish. With five 5f electrons plutonium's real moment is about 1 μB at most, and with six it is zero, so a larger spin here doesn't mean a larger real moment.", "Plutonium has no stable isotope, so this crystal is radioactive.", "Its two gaps alone don't show whether spin–orbit coupling has inverted the bands.", "With spin–orbit coupling a gap in r²SCAN+rVV10 is usually too narrow, unless the bands are inverted, so it needn't be nearer the real one than the gap without.", "r²SCAN+rVV10 can choose the wrong magnetic order, or give one to a crystal that really has none."], "caution": "Some of these results are doubtful; see the notes after them.", "values": {"formation_energy_eV_per_atom": -2.017, "energy_above_hull_meV_per_atom": 49, "cohesive_energy_eV_per_atom": 4.9, "band_gap_eV": 0.63, "gap_is_direct": false, "least_direct_gap_eV": 0.66, "density_g_per_cm3": 7.26, "volume_Å3_per_atom": 29.12, "magnetic_order": "ferrimagnetic", "kind_of_order_is_decided_in_this_method": true, "net_moment_μB_per_formula_unit": 5.0, "formation_energy_with_spin_orbit_eV_per_atom": -1.993, "band_gap_with_spin_orbit_eV": 0.32, "dimensions_of_bonding": 3, "is_polar": false, "nearest_neighbours_Å": {"Pu–Se": 2.83, "Sr–Se": 3.03}, "neighbours": {"Sr": "8 Se (2 at 3.03, 4 at 3.23 and 2 at 3.84 Å)", "Pu": "6 Se at 2.83 to 2.96 Å [PuSe₆ octahedron, angles 85 to 94°]", "Se1": "4 Pu at 2.96 Å and 2 Sr at 3.84 Å", "Se2": "2 Pu at 2.83 Å and 2 Sr at 3.03 Å", "Se3": "3 Pu (2 at 2.91 and 1 at 2.93 Å) and 2 Sr at 3.23 Å"}, "lowest_mixture_of_other_formulas": [{"formula": "Pu2Se3", "space_group": "Pnma", "share_of_atoms": 0.714, "formation_energy_eV_per_atom": -1.929, "structure_is_from": "the Materials Project"}, {"formula": "SrSe", "space_group": "Fm-3m", "share_of_atoms": 0.286, "formation_energy_eV_per_atom": -2.388, "structure_is_from": "the Materials Project"}], "energy_above_that_mixture_meV_per_atom": 43}, "structure": {"cell": {"a": 4.196, "b": 13.847, "c": 14.034}, "sites": [["Sr", "4c", 0, 0.1134, 0.25], ["Pu", "8f", 0, 0.3665, 0.0683], ["Se", "4a", 0, 0, 0], ["Se", "4c", 0, 0.4552, 0.25], ["Se", "8f", 0, 0.2707, 0.6177]], "relaxed_in": "r²SCAN+rVV10", "before_relaxation": {"source": "a calculated one from the Alexandria database", "space_group": "Cmcm", "cell": {"a": 4.19, "b": 13.655, "c": 14.068}, "sites": [["Sr", "4c", 0, 0.1113, 0.25], ["Pu", "8f", 0, 0.3665, 0.0656], ["Se", "4a", 0, 0, 0], ["Se", "4c", 0, 0.4479, 0.25], ["Se", "8f", 0, 0.2691, 0.617]]}}, "notes_on_the_results": {"notes": ["Through its 8 Se, Sr shares faces with 2 Sr, edges with 10 Pu, and corners with 2 Sr and 4 Pu. Through its 6 Se, Pu shares edges with 5 Sr and 5 Pu, and corners with 2 Sr and 3 Pu (Pu–Se–Pu 129 to 180°).", "The formation energy is relative to fcc Sr (ferromagnetic in r²SCAN+rVV10, unlike the real metal; the moments lower that metal by about 8 meV per Sr atom), distorted δ-Pu (not its usual form, antiferromagnetic in r²SCAN+rVV10, unlike the real metal) and trigonal Se.", "The crystal lies 49 meV per atom above another structure of this formula, one built by analogy with a form of SrCe₂Se₄, in space group I-42d. That structure has a formation energy of −2.066 eV per atom and 25.4 Å³ per atom, and is listed with 14 atoms in its primitive cell. On its own mesh of k-points, that structure's gap is 0.7 eV in r²SCAN+rVV10 (a full calculation may find another magnetic order, and a gap that differs by about 1 eV).", "A distortion to a lower symmetry shifts atoms by up to 0.01 Å, which is averaged out in the structure that is given.", "The band gap is indirect, from Γ to the zone-boundary point k = (0, 1, 0). Both edges of the gap belong to the majority spin. The least direct gap within one spin lies at the zone-boundary point k = (0, 1, 0). r²SCAN puts the filled 5f levels of plutonium too high and the empty ones too low, so the real gap may be much wider than r²SCAN's. Here k is in the reciprocal axes of the conventional cell."]}, "run_times": {"relaxation_and_ground_state": ["The learned potential PET-OMat, first guess at the structure, which DFT may not use (14 atoms): 9 s on 4 vCPUs (AMD EPYC).", "r²SCAN+rVV10 single point (14 atoms, 24 k-points, spin-polarised): 5.9 min on 4 vCPUs (Intel Xeon).", "r²SCAN+rVV10 single point, 19 runs (spin-polarised): from 27 s (14 atoms, 80 k-points, light settings) to 15 min (28 atoms, 48 k-points, light settings) on 16 vCPUs, summing to 1.7 h.", "r²SCAN+rVV10 single point, 5 runs (spin-polarised): from 15 min (14 atoms, 120 k-points) to 2.4 h (28 atoms, 120 k-points) on 32 vCPUs (Intel Xeon), summing to 4.5 h.", "r²SCAN+rVV10 relaxation (14 atoms, 96 k-points, spin-polarised, 6 steps): 9.6 min on 16 vCPUs (Intel Xeon).", "r²SCAN+rVV10 relaxation, 2 runs (28 atoms, 24 k-points, spin-polarised, 5 steps): 20 to 61 min each on 32 vCPUs (Intel Xeon).", "r²SCAN+rVV10 relaxation, with its SCF unconverged, 2 runs (28 atoms, 24 k-points, spin-polarised): 4.7 to 16 min each on 16 vCPUs (Intel Xeon).", "r²SCAN+rVV10 single point, with its SCF unconverged, 3 runs (28 atoms, spin-polarised): from 35 min (48 k-points, light settings) to 77 min (120 k-points) on 16 vCPUs (Intel Xeon), summing to 2.6 h.", "r²SCAN+rVV10 single point with band energies, 3 runs (14 atoms, 120 k-points, spin-polarised): from 15 min (bands at 44 k-points) to 22 min (bands at 193 k-points) on 32 vCPUs (Intel Xeon), summing to 58 min.", "r²SCAN+rVV10 single point with band energies (14 atoms, 30 k-points, bands at 12 k-points, spin-polarised): 11 min on 16 vCPUs (Intel Xeon).", "r²SCAN+rVV10+SOC single point with band energies, with its SCF unconverged, 2 runs (14 atoms, 30 k-points): 26 min (with a search for the band edges over many further k-points) and 28 min (bands at 12 k-points) on 16 vCPUs (Intel Xeon).", "r²SCAN+rVV10+SOC single point with band energies, 2 runs (14 atoms, 30 k-points): 59 min (bands at 12 k-points) and 64 min (with a search for the band edges over many further k-points) on 32 vCPUs (Intel Xeon).", "Together these used 380 vCPU-hours."]}}